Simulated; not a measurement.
{"formula": "MoBe2", "space_group": "P6_3/mmc", "property": "surface energy and work function", "of": {"face": "(1 0 -1 1)", "terminations": ["Mo, with 2 Be at 0.50 Å beneath it as cut", "MoBe, with Be at 0.33 Å beneath it as cut"]}, "method": {"name": "r²SCAN on a slab", "program": "dft", "known_error": "In our r²SCAN tests, work functions were 0.2 eV too low on average and up to 0.7 (37 faces of 16 crystals), and five elements' mean surface energies within 21% of measurement; compounds' are untested."}, "notes": ["The surface stress is rough: in our test on one face of a metal, it went from 0.8 to 1.9 N/m with the mesh and the thickness.", "The slab's two sides differ, so its energy and stress are their means, and any pair of numbers is in the order of the terminations.", "The slab is bare and stoichiometric. A learned potential (PET-OMat) chose its cut and starting positions, from which r²SCAN relaxed it, with its middle held. A reconstruction may have been missed, and no other thickness was tried."], "structure": {"cell": {"a": 4.437, "c": 7.291}, "sites": [["Mo", "4f", "1/3", "2/3", 0.0623], ["Be", "2a", 0, 0, 0], ["Be", "6h", 0.8303, 0.6606, 0.25]], "relaxed_in": "r²SCAN", "starting_structure": "a calculated one from the Materials Project", "slab": {"atoms": 36, "thickness_A": 10.2, "surface_cell": {"a": 4.44, "b": 8.53, "gamma": 74.9}}}, "values": {"mean_surface_energy_J_per_m2": 3.35, "work_function_eV": [3.99, 4.43], "mean_tensile_surface_stress_averaged_over_directions_N_per_m": 2.3, "outer_atoms_move_out_from_slab_middle_A": [{"Mo": -0.16}, {"Be": -0.11, "Mo": -0.13}]}, "ground_state": {"method": "r²SCAN", "program": "dft", "energy_above_hull_meV_per_atom": 0, "magnetic_order": "none"}, "notes_on_the_results": {"notes": ["The cut breaks 52.0 Mo–Be (2.60 to 2.61 Å), 19.1 Be–Be (2.18 to 2.26 Å) and 8.2 Mo–Mo (2.72 to 2.74 Å) bonds per nm², for the two new faces together.", "Another cut of this face gives 3.34 J/m², as the mean of its two sides."]}, "run_times": {"this_property": ["The learned potential PET-OMat, first guess at the structure, which DFT may not use (12 atoms): 7 s on 4 vCPUs (Intel Xeon).", "The learned potential PET-OMat, screening and relaxations of candidate slabs, 3 runs (at most 112 atoms): from 53 s (1 face) to 2.7 min (12 faces) on 16 vCPUs, summing to 5.1 min.", "r²SCAN relaxation in a fixed cell, 6 runs (cell with vacuum): from 12 s (24 atoms, 81 k-points, 5 steps) to 1.7 min (72 atoms, 25 k-points, 5 steps) on 16 vCPUs (AMD EPYC), summing to 4.3 min.", "r²SCAN single point, 9 runs: from 12 s (24 atoms, 169 k-points, cell with vacuum) to 1.9 min (72 atoms, 49 k-points, cell with vacuum) on 16 vCPUs (AMD EPYC), summing to 6.8 min.", "r²SCAN single point, 2 runs (12 atoms): 12 s (1,521 k-points) and 46 s (1,768 k-points) on 4 vCPUs (AMD EPYC).", "Together these used 4.4 vCPU-hours.", "These runs were for 6 cuts of its faces together."]}}